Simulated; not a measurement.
{"formula": "HfZrPd3", "space_group": "C2/m", "property": "relaxed structure and formation energy", "method": {"name": "r²SCAN", "program": "dft", "known_error": "On alloys and other crystals with few anions or none in our tests, it missed measured formation enthalpies by 0.05 eV per atom and volumes by 1.5% on average. Its competing phases and elements may have used any of our builds. Put on one zero, their energies agreed within 0.13 meV per atom in nine of ten, but about one magnetic run in fifty ended in another state."}, "notes": ["A learned potential took the relaxation's first steps, and DFT finished it. No distortion of lower symmetry was looked for, except any that an order of spins or orbitals brings, so the crystal may be unstable against one.", "The values with spin–orbit coupling rest on a further run, with no atom moved. All the others leave it out.", "The hull is built from a list of measured and predicted phases of these elements, in the same method. Most of those were relaxed by a learned potential and then loosely by DFT, which in a few left the potential's cell as it was.", "In our tests the cohesive energies of 22 transition metals missed by 0.4 eV per atom on average, and a compound carries its elements' errors in proportion.", "The states at the Fermi level are averaged over about 0.1 eV.", "A label such as Pd1 counts that element's sites, in the structure's order.", "The formation energy is relative to hcp Hf, ω-Zr (lower in r²SCAN than its usual form) and fcc Pd (ferromagnetic in r²SCAN, unlike the real metal; the moments lower that metal by about 10 meV per Pd atom).", "Our list of phases has no other structure of this formula, so none was compared."], "structure": {"cell": {"a": 10.126, "b": 3.746, "c": 9.213, "beta": 90.32}, "sites": [["Hf", "4i", 0.1416, 0, 0.07], ["Zr", "4i", 0.3574, 0, 0.4309], ["Pd", "4i", 0.0529, 0, 0.3545], ["Pd", "4i", 0.2506, 0, 0.7537], ["Pd", "4i", 0.444, 0, 0.1404]], "relaxed_in": "r²SCAN", "before_relaxation": {"source": "a calculated one from the Alexandria database", "space_group": "C2/m", "cell": {"a": 9.94, "b": 3.863, "c": 9.26, "beta": 91.21}, "sites": [["Hf", "4i", 0.1431, 0, 0.0719], ["Zr", "4i", 0.3556, 0, 0.4301], ["Pd", "4i", 0.0524, 0, 0.3534], ["Pd", "4i", 0.2509, 0, 0.7553], ["Pd", "4i", 0.4437, 0, 0.1394]]}}, "values": {"formation_energy_eV_per_atom": -0.676, "energy_above_hull_meV_per_atom": 93, "cohesive_energy_eV_per_atom": 5.55, "band_gap_eV": 0.0, "states_at_fermi_level_per_eV_per_atom": 0.62, "unenhanced_sommerfeld_coefficient_mJ_per_K2_per_mol_of_atoms": 1.45, "density_g_per_cm3": 11.19, "volume_Å3_per_atom": 17.47, "magnetic_order": "none", "formation_energy_with_spin_orbit_eV_per_atom": -0.676, "band_gap_with_spin_orbit_eV": 0.0, "states_at_fermi_level_with_spin_orbit_per_eV_per_atom": 0.62, "dimensions_of_bonding": 3, "is_polar": false, "nearest_neighbours_Å": {"Hf–Pd": 2.7, "Zr–Pd": 2.75}, "neighbours": {"Hf": "9 Pd at 2.70 to 3.13 Å and 3 Hf (1 at 3.14 and 2 at 3.17 Å) [cuboctahedron]", "Zr": "9 Pd at 2.75 to 3.17 Å and 3 Zr (2 at 3.14 and 1 at 3.15 Å) [cuboctahedron]", "Pd1": "1 Hf at 2.78 Å, 5 Zr (2 at 2.82, 2 at 2.87 and 1 at 3.16 Å) and 6 Pd at 2.89 to 3.23 Å [cuboctahedron]", "Pd2": "3 Hf (2 at 2.70 and 1 at 3.12 Å), 3 Zr (2 at 2.75 and 1 at 3.17 Å) and 6 Pd at 2.89 to 3.24 Å [cuboctahedron]", "Pd3": "5 Hf (2 at 2.82, 2 at 2.83 and 1 at 3.13 Å), 1 Zr at 2.82 Å and 6 Pd at 2.83 to 3.24 Å [cuboctahedron]"}, "shortest_distances_of_other_pairs_Å": {"Hf–Zr": 3.97}, "lowest_mixture_of_other_formulas": [{"formula": "Hf3Pd5", "space_group": "P4/mmm", "share_of_atoms": 0.533, "formation_energy_eV_per_atom": -0.797, "structure_is_by_analogy": true}, {"formula": "Zr7Pd10", "space_group": "Cmce", "share_of_atoms": 0.378, "formation_energy_eV_per_atom": -0.75, "structure_is_by_analogy": true}, {"formula": "ZrPd", "space_group": "Cmcm", "share_of_atoms": 0.089, "formation_energy_eV_per_atom": -0.68, "structure_is_from": "the Materials Project"}], "energy_above_that_mixture_meV_per_atom": 93}, "notes_on_the_results": {"notes": ["No lower state came from starting with parallel or opposed spins."]}, "run_times": {"relaxation_and_ground_state": ["The learned potential PET-MAD, first guess at the structure, which DFT may not use (10 atoms): 11 s on 4 vCPUs (AMD EPYC).", "r²SCAN single point, 2 runs (10 atoms): 11 s (192 k-points, light settings) and 27 s (72 k-points, spin-polarised) on 4 vCPUs (Intel Xeon).", "r²SCAN single point, 9 runs: from 9 s (10 atoms, 192 k-points, spin-polarised, light settings) to 42 s (20 atoms, 96 k-points, spin-polarised, light settings) on 16 vCPUs, summing to 3.1 min.", "r²SCAN relaxation, 2 runs (10 atoms, 240 k-points): 21 s (7 steps) and 25 s (8 steps) on 16 vCPUs (Intel Xeon).", "r²SCAN single point with band energies (10 atoms, 288 k-points, bands at 347 k-points): 16 s on 16 vCPUs (Intel Xeon).", "r²SCAN single point with density of states (10 atoms, 108 k-points, 864-point k-mesh for the density of states): 18 s on 16 vCPUs (Intel Xeon).", "r²SCAN+SOC single point with density of states (10 atoms, 108 k-points, 864-point k-mesh for the density of states): 47 s on 16 vCPUs (Intel Xeon).", "Together these used 86 vCPU-minutes."]}}